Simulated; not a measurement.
{"formula": "MoZnGa2", "space_group": "I4/mmm", "property": "optical response and colour of a metal", "method": {"name": "r²SCAN", "program": "dft", "known_error": "In our tests on 21 metals, its reflectance near 633 nm missed the measured one by 4 percentage points in the median, but by 19 to 28 in copper, TiN and AuAl₂, and in an earlier test by 38 in VN."}, "notes": ["The spectrum is that of independent particles, without local fields or spin–orbit coupling. The free electrons' damping isn't calculated, but taken as 0.1 eV. The transitions between bands are smeared by 0.1 eV, and their lifetimes, which would smooth peaks and dips, are left out.", "A reflectance is a flat surface's at normal incidence, and the colour is that of its mirror reflection in daylight. They and ε are means over polarisations. The film is free-standing and has that mean ε, and the sunlight is AM1.5G. The sphere is far smaller than the wavelength, and a value for a range is a mean over photon energy.", "The lowest plasmon is taken as the first energy at which ε₁ rises through zero with an ε₂ under 2, or under 5 if that zero is sharp. The strongest peak of energy loss can lie far higher. Over 8 eV ε₁ often grazes zero, so the plasmon can be many eV wide, and another zero could have counted. Its energy hasn't been tested against measurement."], "structure": {"cell": {"a": 3.738, "c": 8.341}, "sites": [["Mo", "2a", 0, 0, 0], ["Zn", "2b", 0, 0, 0.5], ["Ga", "4d", 0, 0.5, 0.25]], "relaxed_in": "r²SCAN", "starting_structure": "a guess, made by putting other elements into another crystal's structure, and relaxing or resizing it with learned potentials"}, "values": {"unscreened_plasma_energy_of_free_electrons_eV": 2.15, "least_unscreened_plasma_energy_over_polarisations_eV": 2.03, "polarisation_of_plasmon_and_onset": "along c", "lowest_plasmon_eV": 16.56, "interband_onset_eV": 0.4, "reflectance_percent": {"450 nm": 51, "550 nm": 51, "633 nm": 47, "650 nm": 46}, "permittivity_at_633_nm": {"ε1": 25, "ε2": 12}, "interband_ε2": {"0.5 eV": 3.3, "0.75 eV": 6.6, "1 eV": 8.4, "1.25 eV": 9.6, "1.5 eV": 10, "2 eV": 13, "3 eV": 21, "5 eV": 25}, "colour_CIELAB": {"L*": 76, "a*": -2, "b*": -1, "C*": 2}, "sunlight_absorbed_by_an_opaque_piece_percent": 54, "daylight_through_a_10_nm_film_percent": 19, "width_of_hyperbolic_range_eV": 0.0, "absorption_of_a_small_sphere_in_water_um2_per_um3": {"400 to 700 nm": 5.2, "700 to 1350 nm": 1.9}, "mean_interband_ε2_from_800_to_2500_nm": 7.9}, "ground_state": {"method": "r²SCAN", "program": "dft", "energy_above_hull_meV_per_atom": 2, "magnetic_order": "none"}, "notes_on_the_results": {"notes": ["The free electrons' plasma energy is 2.15 eV (2.0 across c and 2.4 along c). The plasmon is given for light polarised along c, where the crystal conducts best. That polarisation's ε₁ first rises through zero at 0.41 eV, but with an ε₂ of 8.9 that is too damped to count as a plasmon. The lowest zero that is sharp, or has little loss, is the plasmon at 16.56 eV.", "Up to 8 eV, the mean ε₂ of the transitions between bands has local peaks of 23 at 2.3 eV, 25 at 3.4 eV and 26 at 5.0 eV. For light polarised along c, the ε₂ of the transitions between bands first reaches 1 at 0.40 eV. A clear window, in which it stays under 1 just above the plasmon, is looked for only where the plasmon lies under 5 eV.", "At 633 nm, by axis, ε is 21 + 8.1i across c and 32 + 21i along c. Depending on the polarisation, it reflects 43% across c and 54% along c, a contrast of 10 points by the unrounded values.", "The absorption of a small sphere of it in water has no strong, clear peak between 0.5 and 5 eV, but rises to 21 μm² per μm³ by 5 eV. The sphere's plasmon needs ε₁ near −3.5 and a small ε₂.", "From 2.54 eV to 2.89 eV, ε₁ is negative for one polarisation and positive for another, and that is the widest of several such stretches. But to count as hyperbolic it has to be larger in size than ε₂ in both, and no such range is 0.05 eV wide. Within that stretch it comes nearest at 2.68 eV, where ε is 24 + 12i across c and −2.3 + 25i along c."]}, "run_times": {"this_property": ["r²SCAN single point with independent-particle optics (4 atoms, 1,024 k-points, 51 bands, k·p interpolation between the k-points): 29 s on 4 vCPUs (AMD EPYC)."]}}